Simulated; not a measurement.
{"formula": "PbO", "space_group": "Pnma", "property": "Seebeck coefficient against doping and temperature", "of": {"carriers": "electrons"}, "method": {"name": "Boltzmann equation at a constant relaxation time, on r²SCAN's bands with spin–orbit coupling and without rVV10", "program": "The DFT code and BoltzTraP2 26.3.1", "known_error": "In our only tests with gaps over 1 eV in r²SCAN, on three oxides and TiCoSb, whose gaps reach 2.2 eV, it fell short of all 14 measured coefficients, typically by a third. Our checks add no k-points between the lines that a note describes, so a value can occasionally be off by several times what they show, above all where many bands cross near an edge, as in a supercell."}, "notes": ["Each mass is that of one parabolic band with as many electrons and the same conductivity or Seebeck coefficient.", "The values without an axis are for grains of all orientations side by side.", "While one sign of carrier conducts, the coefficient depends on how the relaxation time changes with energy, and not on its length. The second set of values has scattering in proportion to the density of states, which in doped crystals missed measurements by more, nearly always falling short, and sometimes had the wrong sign.", "The highest power factor is sought among the dopings of 10¹⁷ to 10²¹ per cm³ that give the coefficient the carriers' own sign, and leave the Fermi level within 0.5 eV of the gap.", "Doping only moves the Fermi level in the static crystal's bands, which is crude at 10²¹ per cm³. Phonon drag and polarons are left out, and whether the crystal can be so doped or so heated isn't calculated.", "The remaining notes are on the crystal's structure and ground state.", "The gap in r²SCAN+rVV10 is typically 20 to 30% too narrow, by our tests.", "With spin–orbit coupling a gap in r²SCAN+rVV10 is usually too narrow, so it needn't be nearer the real one than the gap without."], "caution": "The crystal's structure or ground state is in some doubt; see the notes after the results.", "values": {"net_doping_per_cm3": [1e+18, 1e+19, 1e+20, 1e+21], "seebeck_coefficient_microvolt_per_K": {"300 K": [-443, -254, -108, -29], "600 K": [-557, -361, -181, -56], "900 K": [-619, -421, -232, -85]}, "seebeck_coefficient_with_scattering_by_density_of_states_microvolt_per_K": {"300 K": [-369, -181, -61, -4], "600 K": [-477, -283, -119, -13], "900 K": [-541, -345, -163, -27]}, "seebeck_coefficient_by_axis_microvolt_per_K": {"a": {"300 K": [-444, -255, -109, -25], "600 K": [-558, -362, -182, -55], "900 K": [-619, -422, -233, -87]}, "b": {"300 K": [-458, -269, -117, -31], "600 K": [-570, -374, -190, -59], "900 K": [-629, -431, -240, -86]}, "c": {"300 K": [-434, -245, -100, -28], "600 K": [-546, -350, -173, -54], "900 K": [-610, -413, -225, -82]}}, "conductivity_over_relaxation_time_1e18_per_ohm_m_s": {"300 K": [0.085, 0.85, 8.2, 67], "600 K": [0.081, 0.81, 7.8, 64], "900 K": [0.076, 0.76, 7.4, 60]}, "conductivity_over_relaxation_time_by_axis_1e18_per_ohm_m_s": {"a": {"300 K": [0.054, 0.54, 5.2, 43], "600 K": [0.052, 0.52, 5.1, 41], "900 K": [0.049, 0.49, 4.8, 39]}, "b": {"300 K": [0.076, 0.77, 8.5, 77], "600 K": [0.082, 0.82, 8.4, 74], "900 K": [0.081, 0.81, 8.1, 70]}, "c": {"300 K": [0.12, 1.2, 11, 80], "600 K": [0.11, 1.1, 10, 76], "900 K": [0.097, 0.97, 9.3, 71]}}, "undoped_seebeck_coefficient_microvolt_per_K": {"900 K": -858}, "undoped_seebeck_coefficient_with_scattering_by_density_of_states_microvolt_per_K": {"900 K": -1091}, "undoped_seebeck_coefficient_by_axis_microvolt_per_K": {"a": {"900 K": -492}, "b": {"900 K": -984}, "c": {"900 K": -985}}, "undoped_conductivity_over_relaxation_time_1e18_per_ohm_m_s": {"900 K": 5.3e-05}, "undoped_conductivity_over_relaxation_time_by_axis_1e18_per_ohm_m_s": {"a": {"900 K": 4.1e-05}, "b": {"900 K": 5.4e-05}, "c": {"900 K": 6.4e-05}}, "undoped_carriers_of_each_sign_per_cm3": {"900 K": 600000000000000.0}, "fermi_level_above_the_conduction_band_bottom_eV": {"300 K": [-0.06, 0.0, 0.11, 0.38], "600 K": [-0.19, -0.07, 0.08, 0.37], "900 K": [-0.35, -0.17, 0.03, 0.35]}, "conductivity_mass_in_electron_masses": {"300 K": [0.33, 0.33, 0.35, 0.42], "600 K": [0.35, 0.35, 0.36, 0.44], "900 K": [0.37, 0.37, 0.38, 0.47]}, "seebeck_mass_in_electron_masses": {"300 K": [0.68, 0.7, 0.85, 0.95], "600 K": [0.82, 0.82, 0.88, 0.94], "900 K": [0.88, 0.88, 0.91, 0.99]}, "highest_power_factor_over_relaxation_time_1e10_W_per_m_K2_s": {"300 K": 9.5, "600 K": 28, "900 K": 50}, "doping_at_that_power_factor_per_cm3": {"300 K": 1e+20, "600 K": 2e+20, "900 K": 4e+20}, "seebeck_coefficient_at_that_power_factor_microvolt_per_K": {"300 K": -104, "600 K": -124, "900 K": -137}, "gap_of_these_bands_eV": 1.97}, "structure": {"cell": {"a": 12.053, "b": 3.495, "c": 3.567}, "sites": [["Pb", "4c", 0.1353, 0.25, 0.2416], ["O", "4c", 0.3175, 0.25, 0.1539]], "relaxed_in": "r²SCAN+rVV10", "starting_structure": "a calculated one from the Open Quantum Materials Database"}, "ground_state": {"method": "r²SCAN+rVV10", "program": "dft", "energy_above_hull_meV_per_atom": 35, "magnetic_order": "none"}, "notes_on_the_results": {"notes": ["The bands have a gap of 1.97 eV, against a gap of 2.09 eV without spin–orbit coupling.", "The sums count the calculated bands' states within 1.2 eV of the band edges, with BoltzTraP2's limit on the Fermi function's argument (fd._FD_XMAX) set to 60. For the second set, our script finds the mean squared velocity at each energy in bins of 0.005 meV, on up to eight randomly shifted k-meshes.", "BoltzTraP2 interpolated the bands from 1,663 k-points that symmetry leaves distinct, and misses further points near the edges by about 1 meV. The crystal's lattice planes lie up to 12.1 Å apart, so each k-point near a band edge was put on a line of 16 across the zone, at right angles to those planes. As a check, the sums were repeated with lines of half as many, and with a Fourier series that is smoother from one line to the next, each time with other random shifts. That changes the given tables of Seebeck coefficients and conductivities by 3% or less, with a coefficient's size taken as at least 86 μV/K and at most 500.", "The undoped values hang on the gap, and the coefficient above all on the assumption that electrons and holes have the same relaxation time. At 900 K they hold only for a perfect crystal, since a real one's defects can outnumber so few carriers. At 300 and 600 K so few carriers cross the gap that they aren't given.", "The remaining notes are on the crystal's structure and ground state.", "The crystal lies 35 meV per atom above another structure of this formula, a measured one (COD 9012701) in space group P4/nmm."]}, "run_times": {"this_property": ["r²SCAN single point, 2 runs (8 atoms): 8 s (80 k-points) and 11 s (256 k-points) on 4 vCPUs (AMD EPYC).", "r²SCAN single point with band energies, 3 runs (8 atoms, 80 k-points): from 7 s (bands at 17 k-points) to 14 s (bands at 99 k-points) on 4 vCPUs (AMD EPYC), summing to 29 s.", "r²SCAN+SOC single point with band energies, 3 runs (8 atoms, 80 k-points): from 10 s (bands at 66 k-points) to 24 s (bands at 179 k-points) on 16 vCPUs (Intel Xeon), summing to 52 s.", "r²SCAN+SOC single point with band energies, 6 runs (8 atoms, 80 k-points): from 2.0 min (bands at 216 k-points) to 6.1 min (bands at 217 k-points) on 4 vCPUs (Intel Xeon), summing to 29 min.", "BoltzTraP2, band interpolation and Boltzmann transport, 3 runs (8 atoms, 8 bands): from 14 s (878 irreducible k-points) to 36 s (1,663 irreducible k-points) on 4 vCPUs (AMD EPYC), summing to 82 s.", "Together these used 2.3 vCPU-hours."]}}